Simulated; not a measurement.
{"formula": "NaAmNb4O12", "space_group": "I4/mmm", "property": "electric field gradients and quadrupole couplings", "method": {"name": "r²SCAN", "program": "dft", "known_error": "In our tests on 74 crystals, none a known magnet or with a U, 83 quadrupole couplings lay typically 10% from the measured ones, but small ones can be far off, and in four salts with nearly degenerate d orbitals Fe's Mössbauer splittings were mostly 1.6 to 3 times too large."}, "notes": ["The gradients are for atoms at rest. Vzz is the tensor's principal value of largest size. A coupling is the size of eQVzz/h, for the isotope's tabulated quadrupole moment Q (Stone, IAEA, INDC(NDS)-0833, 2021). A site's number counts its element's sites in the structure's order.", "Spin–orbit coupling is left out, which can move the gradients at and beside Am. In our tests it moved some heavy elements' by next to nothing, and Bi's in Bi₂Se₃ by over half.", "The gradients are those of the magnetic state, whose order, uneven filling of the orbitals or slight distortion can give a site a gradient or an asymmetry that the structure's symmetry forbids. Where it makes a site's atoms differ, the largest is given. An NQR line leaves out the hyperfine field of that order, which would split it.", "The remaining notes are on the crystal's structure and ground state.", "Nearly all the compounds of Am from which the hull is built are copies of like elements' compounds, so a missing competing phase is likelier than usual.", "A partly filled 5f shell has several states in r²SCAN, and a calculation can end in one that is up to 0.1 eV per atom above the lowest, with another gap and another ranking of the magnetic orders. In our tests against measurement, r²SCAN bound trivalent americium too weakly, by about 0.8 eV for each Am atom, and tetravalent by 0.4. So it can make americium divalent where it really isn't.", "The ground state's moments on americium are the spins alone, without the orbital moments that spin–orbit coupling brings. In trivalent americium, the usual kind, the orbital moment cancels the spin, so americium may really have no moment.", "r²SCAN puts the filled 5f levels of americium too high and the empty ones too low, so the real gap may be much wider than r²SCAN's, as it was by 1.5 to 2 eV in our tests of three dioxides.", "The ground state's two gaps alone don't show whether spin–orbit coupling has inverted the bands.", "With spin–orbit coupling a gap in r²SCAN is usually too narrow, unless the bands are inverted, so it needn't be nearer the real one than the gap without.", "r²SCAN can choose the wrong magnetic order, or give one to a crystal that really has none."], "caution": "The crystal's structure or ground state is in some doubt; see the notes after the results.", "structure": {"cell": {"a": 5.545, "c": 15.774}, "sites": [["Na", "2a", 0, 0, 0], ["Am", "2b", 0, 0, 0.5], ["Nb", "8g", 0, 0.5, 0.1285], ["O", "4c", 0, 0.5, 0], ["O", "4d", 0, 0.5, 0.25], ["O", "16m", 0.243, 0.243, 0.3868]], "relaxed_in": "r²SCAN", "starting_structure": "a guess, made by putting other elements into another crystal's structure, with its cell estimated from like compounds, by learned potentials and a fit to DFT's volumes"}, "values": {"sites": {"Na": {"Vzz_1e21_V_per_m2": 0.052, "asymmetry": 0.0, "Vzz_axis": "along c", "isotope": "23Na", "quadrupole_coupling_size_MHz": 0.13, "highest_NQR_line_MHz": 0.065}, "Am": {"Vzz_1e21_V_per_m2": null}, "Nb": {"Vzz_1e21_V_per_m2": 4.06, "asymmetry": 0.7, "isotope": "93Nb", "quadrupole_coupling_size_MHz": 31.4, "highest_NQR_line_MHz": 5.02}, "O1": {"Vzz_1e21_V_per_m2": -3.1, "asymmetry": 0.39, "isotope": "17O", "quadrupole_coupling_size_MHz": 1.92, "highest_NQR_line_MHz": 0.56}, "O2": {"Vzz_1e21_V_per_m2": -0.34, "asymmetry": 0.0, "isotope": "17O", "quadrupole_coupling_size_MHz": 0.209, "highest_NQR_line_MHz": 0.063}, "O3": {"Vzz_1e21_V_per_m2": -2.62, "asymmetry": 0.34, "isotope": "17O", "quadrupole_coupling_size_MHz": 1.62, "highest_NQR_line_MHz": 0.476}}}, "ground_state": {"method": "r²SCAN", "program": "dft", "energy_above_hull_meV_per_atom": 58, "magnetic_order": "ferromagnetic", "kind_of_order_is_decided_in_this_method": false}, "notes_on_the_results": {"notes": ["In 10²¹ V/m², Vzz comes out as −6.81 (asymmetry 0.00) at Am. That isn't given as a value, since the f shell may be partly filled, and this calculation can't be relied on for which of its orbitals are filled.", "The remaining notes are on the crystal's structure and ground state.", "The magnetic order is undecided, since the lowest states are too close to rank with confidence.", "The gap depends on the order: in r²SCAN and on the same k-points, another state, with opposed spins and no net moment, has a gap that is 0.07 eV wider."]}, "run_times": {"this_property": ["r²SCAN single point with electric field gradients (18 atoms, 288 k-points, spin-polarised): 34 s on 16 vCPUs (Intel Xeon)."]}}